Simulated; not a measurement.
{"material": "CaSnO₃/SrHfO₃ on NdScO₃(001)", "family": "junctions of perovskite oxides", "design": {"substrate": "NdScO3", "face": "001", "first": "CaSnO3", "second": "SrHfO3"}, "junction": "CaSnO₃/SrHfO₃ on NdScO₃(001)", "structure": "perovskite", "substrate": "NdScO₃", "face": "(001)", "method": {"program": "dft", "version": "0.2.0 for most permittivities and relaxations of superlattices", "settings": "PAW at 520 eV. Each layer is relaxed in r²SCAN as a strained bulk crystal. Its band edges are those of a dielectric-dependent hybrid, which is PBE0 with its share of exact exchange set once to the inverse of the layer's electronic permittivity in r²SCAN. r²SCAN adds the shifts from a finer k-mesh and from spin–orbit coupling. The potentials at the atoms of an r²SCAN superlattice line up the two layers, whose middles are held while the interfaces relax, and the barriers are the mean of its two interfaces'."}, "check_against_measurements": {"summary": "The barrier for holes was compared with five measured junctions (Schafranek et al., 2011; Treske et al., 2015; Baniecki et al., 2017; Kim et al., 2019; Hoffmann et al., 2026), which are too few for a verdict. Two of the five are photoemission values that their authors think 0.3 and 0.4 eV too small, and two more junctions were left out since laboratories disagree. Its mean error was 0.58 eV in a value, more than the measured values' mean size of 0.34 eV, and 0.43 eV in a change between two junctions, which beats predicting no change (0.73 eV) only through one of the five. Two barriers calculated as 1.1 eV were measured as 0.16 and 0.30 eV, and one calculated as −0.54 eV as 0.15 eV. HSE06, which hadn't been chosen beforehand, did better on the same five, with 0.37 eV in a value and 0.16 eV in a change. The barrier for electrons did worse than predicting no change, with a mean error of 1.2 eV on six junctions, whose values were derived from valence offsets and gaps, or from tunnelling fits that their authors call underestimates (Kim et al., 2017 and 2019; Cho et al., 2021). Alloys and the gaps are unchecked.", "properties": {"barrier for holes": {"bar": "missed, with too few cases, an error in a change of 0.43 eV, against a bar of 0.35 and 0.73 for predicting no change, and an error in a value of 0.58 eV, against a bar of 0.17", "least_change_taken_as_resolved": "0.75 eV"}}, "failed": {"barrier for electrons": "an error in a change of 0.83 eV, against a bar of 0.13 and 0.27 for predicting no change"}}, "warnings": "An alloy is one small ordered cell, the interfaces are undoped, and the atoms don't vibrate. Whether a layer could be grown, or would relax its strain, separate or take another structure, is untested. Each bulk layer keeps a centre of inversion, so a ferroelectric is calculated unpolarised. The superlattice's free planes can polarise. In five junctions with a titanate, barring their moves in the plane changed the r²SCAN line-up by up to 0.05 eV. Relaxed in the DFT code's r²SCAN, eleven alloys' lattice constants lay from 0.1% below to 0.8% above the interpolated ones, so an alloy's strains can be out by that much. Two B cations in equal amounts are in rock-salt order, whose gap may be far from a random alloy's. The layers share an AO plane at one interface and a BO₂ plane at the other, and the barriers are the mean of the two. Those planes leave no charge even where the cations' valences differ, so any electron gas is left out.", "definitions": "The barrier for electrons is the second layer's conduction edge less the first's, and that for holes is the first's valence edge less the second's. Of the four methods, the last is the result, and the only one that the check against measurements speaks of. The substrate only sets the lattice in the plane. Strain is positive under tension, against a lattice that in an alloy is interpolated linearly between calculated ones.", "barriers_from_the_first_layer_into_the_second_eV": {"r²SCAN": {"electrons": 1.747, "holes": -0.166}, "HSE06": {"electrons": 1.943, "holes": -0.167}, "dielectric-dependent hybrid": {"electrons": 1.958, "holes": -0.223}, "that hybrid with spin–orbit coupling": {"electrons": 1.894, "holes": -0.267}}, "calculated_alignment": "staggered (type II)", "layers": [{"material": "CaSnO₃", "is_an_ordered_model_of_an_alloy": false, "strains_along_the_cell_vectors_in_the_plane_percent": [1.61, 1.61], "principal_strains_in_the_plane_percent": [1.61, 1.61], "strain_along_the_growth_percent": -1.16, "mean_bonds_A": {"Sn–O": 2.076}, "mean_B_O_B_angles_degrees": {"in the plane": 148.6, "across the plane": 144.2}, "electronic_permittivity_r2scan": 3.98, "share_of_exact_exchange": 0.251, "orbitals_of_the_edges_r2scan": {"valence": {"O 2p": 0.991, "Sn 4d": 0.006}, "conduction": {"O 2s": 0.236, "O 2p": 0.239, "Sn 5s": 0.381, "Ca 3s": 0.006, "Ca 4s": 0.137}}, "gap_eV": {"r²SCAN": 3.069, "HSE06": 3.958, "dielectric-dependent hybrid": 4.69, "that hybrid with spin–orbit coupling": 4.693}, "structure_before_relaxing_A": {"symbols": ["O", "O", "O", "O", "O", "O", "O", "O", "O", "O", "O", "O", "Sn", "Sn", "Sn", "Sn", "Ca", "Ca", "Ca", "Ca"], "cell": [[5.683, 0.0, 0.0], [0.0, 5.683, 0.0], [0.0, 0.0, 7.833609]], "positions": [[1.278675, 1.562825, -0.195857], [4.120175, 1.278675, 0.195857], [1.562825, 4.404325, -0.195857], [4.404325, 4.120175, 0.195857], [0.284125, 0.0, 1.958402], [2.557375, 2.8415, 1.958402], [1.278675, 1.562825, 4.112662], [4.120175, 1.278675, 3.720947], [1.562825, 4.404325, 4.112662], [4.404325, 4.120175, 3.720947], [-0.284125, 0.0, 5.875207], [3.125625, 2.8415, 5.875207], [0.0, 0.0, 0.0], [2.8415, 2.8415, 0.0], [0.0, 0.0, 3.916804], [2.8415, 2.8415, 3.916804], [2.8415, 0.0, 1.958402], [0.0, 2.8415, 1.958402], [2.8415, 0.0, 5.875207], [0.0, 2.8415, 5.875207]]}, "structure_after_relaxing_A": {"symbols": ["O", "O", "O", "O", "O", "O", "O", "O", "O", "O", "O", "O", "Sn", "Sn", "Sn", "Sn", "Ca", "Ca", "Ca", "Ca"], "cell": [[5.683, 0.0, 0.0], [0.0, 5.683, 0.0], [0.0, 0.0, 7.817549]], "positions": [[1.146789, 1.685849, 7.40075], [3.988289, 1.155651, 0.4168], [1.694711, 4.527349, 7.40075], [4.536211, 3.997151, 0.4168], [0.590852, 0.222163, 1.954387], [2.250648, 3.063663, 1.954387], [1.146789, 1.685849, 4.325575], [3.988289, 1.155651, 3.491975], [1.694711, 4.527349, 4.325575], [4.536211, 3.997151, 3.491975], [5.092148, -0.222163, 5.863162], [3.432352, 2.619337, 5.863162], [0.0, -0.0, -0.0], [2.8415, 2.8415, -0.0], [0.0, -0.0, 3.908775], [2.8415, 2.8415, 3.908775], [2.903618, -0.272149, 1.954387], [-0.062118, 2.569351, 1.954387], [2.779382, 0.272149, 5.863162], [0.062118, 3.113649, 5.863162]]}}, {"material": "SrHfO₃", "is_an_ordered_model_of_an_alloy": false, "strains_along_the_cell_vectors_in_the_plane_percent": [-1.68, -1.68], "principal_strains_in_the_plane_percent": [-1.68, -1.68], "strain_along_the_growth_percent": 1.14, "mean_bonds_A": {"Hf–O": 2.071}, "mean_B_O_B_angles_degrees": {"in the plane": 155.2, "across the plane": 160.5}, "electronic_permittivity_r2scan": 4.09, "share_of_exact_exchange": 0.244, "orbitals_of_the_edges_r2scan": {"valence": {"O 2p": 0.977, "Hf 5p": 0.01, "Hf 4f": 0.01}, "conduction": {"O 2p": 0.024, "Hf 5d": 0.975}}, "gap_eV": {"r²SCAN": 4.65, "HSE06": 5.734, "dielectric-dependent hybrid": 6.424, "that hybrid with spin–orbit coupling": 6.321}, "structure_before_relaxing_A": {"symbols": ["O", "O", "O", "O", "O", "O", "O", "O", "O", "O", "O", "O", "Hf", "Hf", "Hf", "Hf", "Sr", "Sr", "Sr", "Sr"], "cell": [[5.683, 0.0, 0.0], [0.0, 5.683, 0.0], [0.0, 0.0, 8.257427]], "positions": [[1.278675, 1.562825, -0.20644], [4.120175, 1.278675, 0.20644], [1.562825, 4.404325, -0.20644], [4.404325, 4.120175, 0.20644], [0.284145, 0.0, 2.064357], [2.557355, 2.8415, 2.064357], [1.278675, 1.562825, 4.335153], [4.120175, 1.278675, 3.922274], [1.562825, 4.404325, 4.335153], [4.404325, 4.120175, 3.922274], [-0.284145, 0.0, 6.19307], [3.125645, 2.8415, 6.19307], [0.0, 0.0, 0.0], [2.8415, 2.8415, 0.0], [0.0, 0.0, 4.128713], [2.8415, 2.8415, 4.128713], [2.8415, 0.0, 2.064357], [0.0, 2.8415, 2.064357], [2.8415, 0.0, 6.19307], [0.0, 2.8415, 6.19307]]}, "structure_after_relaxing_A": {"symbols": ["O", "O", "O", "O", "O", "O", "O", "O", "O", "O", "O", "O", "Hf", "Hf", "Hf", "Hf", "Sr", "Sr", "Sr", "Sr"], "cell": [[5.683, 0.0, 0.0], [0.0, 5.683, 0.0], [0.0, 0.0, 8.267178]], "positions": [[1.171986, 1.669732, 8.000847], [4.013486, 1.171768, 0.266331], [1.669514, 4.511232, 8.000847], [4.511014, 4.013268, 0.266331], [0.347432, 0.077389, 2.066794], [2.494068, 2.918889, 2.066794], [1.171986, 1.669732, 4.39992], [4.013486, 1.171768, 3.867258], [1.669514, 4.511232, 4.39992], [4.511014, 4.013268, 3.867258], [5.335568, -0.077389, 6.200383], [3.188932, 2.764111, 6.200383], [0.0, -0.0, -0.0], [2.8415, 2.8415, -0.0], [0.0, 0.0, 4.133589], [2.8415, 2.8415, 4.133589], [2.86239, -0.149302, 2.066794], [-0.02089, 2.692198, 2.066794], [2.82061, 0.149302, 6.200383], [0.02089, 2.990802, 6.200383]]}}], "superlattice": {"thicknesses_A": {"CaSnO₃": 21.5, "SrHfO₃": 26.9}, "atoms_held": [1, 3, 6, 8, 11, 14, 17, 20, 23, 26, 29, 31, 34, 36, 39, 42, 45, 48, 51, 53, 56, 59, 63, 66, 70, 73, 76, 79, 82, 85, 89, 92, 95, 98, 102, 105, 108, 111, 115, 118], "structure_before_relaxing_A": {"symbols": ["O", "O", "O", "O", "O", "O", "O", "O", "O", "O", "O", "O", "O", "O", "O", "O", "O", "O", "O", "O", "O", "O", "O", "O", "O", "O", "O", "O", "O", "O", "O", "O", "O", "Sn", "Sn", "Sn", "Sn", "Sn", "Sn", "Sn", "Sn", "Sn", "Sn", "Sn", "Ca", "Ca", "Ca", "Ca", "Ca", "Ca", "Ca", "Ca", "Ca", "Ca", "Ca", "O", "O", "O", "O", "O", "O", "O", "O", "O", "O", "O", "O", "O", "O", "O", "O", "O", "O", "O", "O", "O", "O", "O", "O", "O", "O", "O", "O", "O", "O", "O", "O", "O", "O", "O", "O", "O", "O", "O", "Hf", "Hf", "Hf", "Hf", "Hf", "Hf", "Hf", "Hf", "Hf", "Hf", "Hf", "Hf", "Hf", "Sr", "Sr", "Sr", "Sr", "Sr", "Sr", "Sr", "Sr", "Sr", "Sr", "Sr", "Sr", "Sr"], "cell": [[5.683, 0.0, 0.0], [0.0, 5.683, 0.0], [0.0, 0.0, 48.366588]], "positions": [[1.146789, 1.685849, 47.949789], [1.146789, 1.685849, 7.40075], [1.146789, 1.685849, 15.218299], [3.988289, 1.155651, 8.234349], [3.988289, 1.155651, 16.051898], [1.694711, 4.527349, 47.949789], [1.694711, 4.527349, 7.40075], [1.694711, 4.527349, 15.218299], [4.536211, 3.997151, 8.234349], [4.536211, 3.997151, 16.051898], [0.590852, 0.222163, 1.954387], [0.590852, 0.222163, 9.771936], [0.590852, 0.222163, 17.589485], [2.250648, 3.063663, 1.954387], [2.250648, 3.063663, 9.771936], [2.250648, 3.063663, 17.589485], [1.146789, 1.685849, 4.325575], [1.146789, 1.685849, 12.143124], [1.146789, 1.685849, 19.960673], [3.988289, 1.155651, 3.491975], [3.988289, 1.155651, 11.309524], [3.988289, 1.155651, 19.127073], [1.694711, 4.527349, 4.325575], [1.694711, 4.527349, 12.143124], [1.694711, 4.527349, 19.960673], [4.536211, 3.997151, 3.491975], [4.536211, 3.997151, 11.309524], [4.536211, 3.997151, 19.127073], [5.092148, 5.460837, 5.863162], [5.092148, 5.460837, 13.680711], [3.432352, 2.619337, 5.863162], [3.432352, 2.619337, 13.680711], [3.432352, 2.619337, 21.49826], [0.0, 0.0, -0.0], [0.0, 0.0, 7.817549], [0.0, 0.0, 15.635098], [2.8415, 2.8415, 7.817549], [2.8415, 2.8415, 15.635098], [0.0, 0.0, 3.908775], [0.0, 0.0, 11.726324], [0.0, 0.0, 19.543873], [2.8415, 2.8415, 3.908775], [2.8415, 2.8415, 11.726324], [2.8415, 2.8415, 19.543873], [2.903618, 5.410851, 1.954387], [2.903618, 5.410851, 9.771936], [2.903618, 5.410851, 17.589485], [5.620882, 2.569351, 1.954387], [5.620882, 2.569351, 9.771936], [5.620882, 2.569351, 17.589485], [2.779382, 0.272149, 5.863162], [2.779382, 0.272149, 13.680711], [0.062118, 3.113649, 5.863162], [0.062118, 3.113649, 13.680711], [0.062118, 3.113649, 21.49826], [1.171986, 1.669732, 23.298723], [1.171986, 1.669732, 31.565901], [1.171986, 1.669732, 39.833079], [4.013486, 1.171768, 23.831385], [4.013486, 1.171768, 32.098563], [4.013486, 1.171768, 40.365741], [4.013486, 1.171768, 0.266331], [1.669514, 4.511232, 23.298723], [1.669514, 4.511232, 31.565901], [1.669514, 4.511232, 39.833079], [4.511014, 4.013268, 23.831385], [4.511014, 4.013268, 32.098563], [4.511014, 4.013268, 40.365741], [4.511014, 4.013268, 0.266331], [0.347432, 0.077389, 25.631848], [0.347432, 0.077389, 33.899026], [0.347432, 0.077389, 42.166204], [2.494068, 2.918889, 25.631848], [2.494068, 2.918889, 33.899026], [2.494068, 2.918889, 42.166204], [1.171986, 1.669732, 27.964974], [1.171986, 1.669732, 36.232152], [1.171986, 1.669732, 44.49933], [4.013486, 1.171768, 27.432312], [4.013486, 1.171768, 35.69949], [4.013486, 1.171768, 43.966668], [1.669514, 4.511232, 27.964974], [1.669514, 4.511232, 36.232152], [1.669514, 4.511232, 44.49933], [4.511014, 4.013268, 27.432312], [4.511014, 4.013268, 35.69949], [4.511014, 4.013268, 43.966668], [5.335568, 5.605611, 21.498259], [5.335568, 5.605611, 29.765437], [5.335568, 5.605611, 38.032615], [5.335568, 5.605611, 46.299793], [3.188932, 2.764111, 29.765437], [3.188932, 2.764111, 38.032615], [3.188932, 2.764111, 46.299793], [-0.0, 0.0, 23.565054], [-0.0, 0.0, 31.832232], [-0.0, 0.0, 40.09941], [2.8415, 2.8415, 23.565054], [2.8415, 2.8415, 31.832232], [2.8415, 2.8415, 40.09941], [2.8415, 2.8415, 0.0], [-0.0, 0.0, 27.698643], [-0.0, 0.0, 35.965821], [-0.0, 0.0, 44.232999], [2.8415, 2.8415, 27.698643], [2.8415, 2.8415, 35.965821], [2.8415, 2.8415, 44.232999], [2.86239, 5.533698, 25.631848], [2.86239, 5.533698, 33.899026], [2.86239, 5.533698, 42.166204], [5.66211, 2.692198, 25.631848], [5.66211, 2.692198, 33.899026], [5.66211, 2.692198, 42.166204], [2.82061, 0.149302, 21.498259], [2.82061, 0.149302, 29.765437], [2.82061, 0.149302, 38.032615], [2.82061, 0.149302, 46.299793], [0.02089, 2.990802, 29.765437], [0.02089, 2.990802, 38.032615], [0.02089, 2.990802, 46.299793]]}, "structure_after_relaxing_A": {"symbols": ["O", "O", "O", "O", "O", "O", "O", "O", "O", "O", "O", "O", "O", "O", "O", "O", "O", "O", "O", "O", "O", "O", "O", "O", "O", "O", "O", "O", "O", "O", "O", "O", "O", "Sn", "Sn", "Sn", "Sn", "Sn", "Sn", "Sn", "Sn", "Sn", "Sn", "Sn", "Ca", "Ca", "Ca", "Ca", "Ca", "Ca", "Ca", "Ca", "Ca", "Ca", "Ca", "O", "O", "O", "O", "O", "O", "O", "O", "O", "O", "O", "O", "O", "O", "O", "O", "O", "O", "O", "O", "O", "O", "O", "O", "O", "O", "O", "O", "O", "O", "O", "O", "O", "O", "O", "O", "O", "O", "O", "Hf", "Hf", "Hf", "Hf", "Hf", "Hf", "Hf", "Hf", "Hf", "Hf", "Hf", "Hf", "Hf", "Sr", "Sr", "Sr", "Sr", "Sr", "Sr", "Sr", "Sr", "Sr", "Sr", "Sr", "Sr", "Sr"], "cell": [[5.683, 0.0, 0.0], [0.0, 5.683, 0.0], [0.0, 0.0, 48.366588]], "positions": [[1.181406, 1.634352, 48.013687], [1.146789, 1.685849, 7.40075], [1.149379, 1.680509, 15.209004], [3.988289, 1.155651, 8.234349], [3.988901, 1.152313, 16.057465], [1.650112, 4.483326, 48.003606], [1.694711, 4.527349, 7.40075], [1.697331, 4.527299, 15.225145], [4.536211, 3.997151, 8.234349], [4.537513, 3.995078, 16.055597], [0.583002, 0.205316, 1.956164], [0.590852, 0.222163, 9.771936], [0.584746, 0.22768, 17.591767], [2.288938, 3.038746, 1.965467], [2.250648, 3.063663, 9.771936], [2.251673, 3.041642, 17.584236], [1.148323, 1.686797, 4.32808], [1.146789, 1.685849, 12.143124], [1.126392, 1.685566, 19.97047], [3.993972, 1.161123, 3.476405], [3.988289, 1.155651, 11.309524], [3.980131, 1.149063, 19.161284], [1.697151, 4.531442, 4.333119], [1.694711, 4.527349, 12.143124], [1.631759, 4.46653, 19.917221], [4.538043, 4.001285, 3.470939], [4.536211, 3.997151, 11.309524], [4.493039, 4.01508, 19.133485], [5.088643, 5.459264, 5.861689], [5.092148, 5.460837, 13.680711], [3.43861, 2.618861, 5.863723], [3.432352, 2.619337, 13.680711], [3.361126, 2.762776, 21.534132], [0.009678, -0.0207, -0.019903], [0.0, 0.0, 7.817549], [-0.000373, 0.001468, 15.635875], [2.8415, 2.8415, 7.817549], [2.841457, 2.836091, 15.634473], [0.001067, 0.0022, 3.90737], [0.0, 0.0, 11.726324], [-0.004278, -0.010784, 19.543451], [2.845058, 2.846704, 3.913953], [2.8415, 2.8415, 11.726324], [2.824474, 2.826221, 19.547683], [2.901577, 5.423655, 1.94782], [2.903618, 5.410851, 9.771936], [2.900159, 5.398263, 17.584699], [5.643829, 2.574352, 1.940077], [5.620882, 2.569351, 9.771936], [5.617642, 2.579106, 17.608712], [2.777202, 0.274245, 5.864774], [2.779382, 0.272149, 13.680711], [0.067492, 3.115727, 5.862908], [0.062118, 3.113649, 13.680711], [0.0388, 3.088731, 21.545087], [1.137653, 1.715969, 23.204733], [1.171986, 1.669732, 31.565901], [1.172121, 1.668276, 39.831361], [3.997364, 1.177767, 23.870404], [4.013486, 1.171768, 32.098563], [4.01424, 1.172795, 40.366406], [4.026998, 1.157633, 0.334691], [1.655342, 4.516246, 23.316556], [1.669514, 4.511232, 31.565901], [1.668025, 4.510562, 39.831845], [4.493505, 4.041177, 23.882132], [4.511014, 4.013268, 32.098563], [4.508995, 4.014522, 40.367236], [4.516354, 4.006607, 0.328815], [0.36753, 0.114823, 25.630068], [0.347432, 0.077389, 33.899026], [0.348626, 0.078199, 42.169961], [2.477058, 2.904016, 25.630443], [2.494068, 2.918889, 33.899026], [2.488469, 2.918045, 42.16376], [1.177216, 1.669762, 27.984659], [1.171986, 1.669732, 36.232152], [1.181249, 1.659115, 44.504252], [4.020225, 1.182778, 27.436467], [4.013486, 1.171768, 35.69949], [4.018916, 1.179265, 43.9497], [1.664143, 4.510527, 27.962852], [1.669514, 4.511232, 36.232152], [1.655117, 4.499188, 44.499193], [4.499848, 4.030314, 27.416709], [4.511014, 4.013268, 35.69949], [4.500149, 4.023017, 43.95129], [5.264235, 5.484998, 21.540609], [5.334727, 5.603903, 29.764635], [5.335568, 5.605611, 38.032615], [5.29535, 5.596477, 46.301712], [3.191767, 2.770965, 29.765005], [3.188932, 2.764111, 38.032615], [3.215697, 2.757112, 46.29282], [-0.009504, 0.023663, 23.571182], [0.0, 0.0, 31.832232], [-0.000244, -0.000185, 40.10078], [2.843637, 2.854941, 23.566843], [2.8415, 2.8415, 31.832232], [2.840311, 2.841074, 40.099213], [2.828849, 2.821446, -0.021613], [0.00287, 0.008006, 27.698217], [0.0, 0.0, 35.965821], [-0.00603, 0.002133, 44.235552], [2.838966, 2.842069, 27.697917], [2.8415, 2.8415, 35.965821], [2.843424, 2.842025, 44.228567], [2.870632, 5.52445, 25.647647], [2.86239, 5.533698, 33.899026], [2.861601, 5.532605, 42.163738], [5.654321, 2.703503, 25.63105], [5.66211, 2.692198, 33.899026], [5.659913, 2.69212, 42.165491], [2.799934, 0.187957, 21.55147], [2.819556, 0.150595, 29.765209], [2.82061, 0.149302, 38.032615], [2.801726, 0.156032, 46.280806], [0.02095, 2.994782, 29.768615], [0.02089, 2.990802, 38.032615], [0.031224, 3.004649, 46.289582]]}}, "run_times": ["r²SCAN relaxation of a strained layer in the DFT code, 4 runs (20 atoms): 38 to 114 s each on 16 vCPUs (AMD EPYC, Intel Xeon).", "r²SCAN bands and permittivity of a strained layer in the DFT code, 2 runs (20 atoms): 70 to 162 s each on 16 vCPUs (AMD EPYC).", "r²SCAN, HSE06, dielectric-dependent hybrid and spin–orbit levels of a strained layer in the DFT code, 2 runs (20 atoms): 210 to 237 s each on 16 vCPUs (AMD EPYC, Intel Xeon).", "r²SCAN relaxation of the superlattice (120 atoms): 177 s on 16 vCPUs (AMD EPYC)."]}